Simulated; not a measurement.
{"formula": "Ag2TcCl4F2", "space_group": "C2/m", "property": "band gap", "method": {"name": "HSE06, without phonons or spin–orbit coupling", "program": "dft", "known_error": "In our one test on a magnet of a 4d or 5d metal HSE06's gap was about 2 eV wider than the measured one, and in 44 magnetic insulators of 3d metals it missed by 0.7 eV on average."}, "notes": ["Whether the gap is direct is judged in the zone of the magnetic cell, which is twice as large as the crystal's primitive cell and folds its bands.", "Excitations within a partly filled d shell can absorb light far below this gap.", "The remaining notes are on the crystal's structure and ground state.", "r²SCAN+rVV10 can choose the wrong magnetic order, or give one to a crystal that really has none."], "caution": "The crystal's structure or ground state is in some doubt; see the notes after the results.", "structure": {"cell": {"a": 10.425, "b": 6.684, "c": 4.746, "beta": 93.81}, "sites": [["Ag", "4i", 0.34, 0, 0.2501], ["Tc", "2a", 0, 0, 0], ["Cl", "8j", 0.1234, 0.2581, 0.2296], ["F", "4i", 0.1248, 0, 0.724]], "relaxed_in": "r²SCAN+rVV10", "starting_structure": "a calculated one from the Alexandria database"}, "values": {"band_gap_eV": 2.71, "gap_type": "indirect, but nearly direct", "least_direct_gap_eV": 2.73}, "ground_state": {"method": "r²SCAN+rVV10", "program": "dft", "energy_above_hull_meV_per_atom": 75, "band_gap_eV": 1.45, "magnetic_order": "antiferromagnetic"}, "notes_on_the_results": {"notes": ["The remaining notes are on the crystal's structure and ground state.", "The crystal's relaxation moved far from the starting structure.", "The crystal's strongest bonds, judged by their lengths, formed layers before its relaxation, and now form a three-dimensional network."]}, "run_times": {"this_property": ["HSE06 single point with band energies (18 atoms, 24 k-points, bands at 7 k-points, spin-polarised): 81 s on 16 vCPUs (Intel Xeon)."]}}